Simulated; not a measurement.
{"material": "amorphous Ti₀.₉Lu₀.₁O₁.₉₅ on monolayer MoSe₂", "family": "amorphous insulators on monolayer channels", "design": {"channel": "MoSe2", "host": "Ti", "guest": "Lu", "share": 0.1, "nitrogen": 0}, "what": "one periodic stack of amorphous Ti₀.₉Lu₀.₁O₁.₉₅ and monolayer MoSe₂, with two interfaces", "formula": "Lu4Mo12Ti37H8O84Se24", "method": "A stack is periodic, with one perfect trigonal prismatic sheet of 12 formula units between the two faces of a film of the insulator. The film was melted and quenched alone by the learned potential PET-MAD, with every mass set to 25 u, and four hydrogens on each face, which extra anions balance (two H₂O in an oxide). Restraints kept it within 21 Å, the anions apart, and each hydrogen on an anion near its face. That potential, with D3's dispersion, laid the sheet on the film and set the stack's height. Then r²SCAN+rVV10 relaxed its atoms for up to about eight steps at Γ, and r²SCAN at one other k-point lined up the sheet and the film's middle by the potentials at their atoms. The insulator's edges are medians over 6 cells of the glass alone, which PET-MAD quenched and r²SCAN relaxed. They are from PBE0 with 1/ε∞ of exact exchange, in one snapshot of PET-MAD's zero-point and 300 K vibrations. The sheet is cut from the 2H crystal, as r²SCAN+rVV10 relaxes that. Its edges are the free sheet's in HSE06, each moved as spin–orbit coupling moves r²SCAN's. The code is our DFT code, but for the crystal, the spin–orbit shifts and the glass's ε∞, which are VASP's.", "check_against_measurements": {"summary": "This method failed its check, against 20 barriers for holes by photoemission on MoS₂ and WS₂ of one or more layers. A change of insulator was 1.31 eV off (root mean square), where 0.5 was allowed and predicting no change gives 1.28. The values were 1.0 eV off, and the worst, one each of TiO₂ and ZnO, 2.5 eV. Three changes of channel on silica were 0.95 eV off, against 0.57. Six conduction edges by internal photoemission were from 0.4 eV too low to 1.4 eV too high. These figures are from before hydrogen was tethered to the anions in the melt. The channel's gap, which the barrier for electrons subtracts, is unchecked, as are the density, the permittivity and the bonds.", "properties": {}}, "caveats": ["The barriers rest on the dipoles of the film's faces, which the potential and the assumed amount of hydrogen set, and the standard errors leave that out. The potential feels no long-range field, and nothing keeps a film unpolarised. So a stack's barriers are for the film's middle, between faces whose own can differ by 2 eV. An insulator that is grown on a sheet may meet it quite differently, and its screening of the sheet's gap isn't included.", "A stack has a gap if r²SCAN gives it over 0.3 eV at its one k-point. The others are averaged in, and the mean is unsound if they are the majority.", "By our own rule, a cell is partly crystallised if its cations' strongest Bragg peak is over half a perfect crystal's. Glassy ones have 0.15 to 0.4 of it, and some lie between.", "The hybrid's gaps of these glasses can miss those of real films by about 2 eV either way. Silica's is 9.9 eV against a measured 8.9 (Afanas'ev and Stesmans, 2000).", "The quick quench leaves defects in some films, such as molecules of water, or silicon with under four anions."], "this_stack": {"electron_barrier_ev": 0.379, "hole_barrier_ev": 2.554, "r2scan_gap_at_one_k_point_ev": 1.586}, "mean_of_all_stacks": {"electron_barrier_ev": 0.2, "hole_barrier_ev": 2.732, "percent_with_a_gap": 100.0}, "partly_crystallised": false, "strongest_bragg_peak_of_the_cations": 0.213, "closest_pair_across_without_hydrogen": {"atoms": "Se–O", "angstrom": 2.95}, "hydrogens_on_no_anion": 0, "oxygens_with_two_or_more_hydrogens": 0, "quench_ps": 14.4, "structure_from_learned_potential": {"lattice_angstrom": [[11.46, 0.0, 0.0], [-5.73, 9.924, 0.0], [0.0, 0.0, 22.693]], "sites_fractional": [["Mo", 0.1609, 0.6397, 0.0745], ["Se", 0.827, 0.3065, 0.001], ["Se", 0.8282, 0.3073, 0.1468], ["Mo", 0.3272, 0.9738, 0.0748], ["Se", 0.9946, 0.6403, 0.0022], ["Se", 0.9927, 0.6386, 0.1468], ["Mo", 0.1606, 0.1404, 0.0745], ["Se", 0.8263, 0.8084, 0.0032], ["Se", 0.8269, 0.8071, 0.148], ["Mo", 0.3295, 0.4745, 0.0736], ["Se", 0.9932, 0.1393, 0.0017], ["Se", 0.9951, 0.1419, 0.1478], ["Mo", 0.4943, 0.8073, 0.0748], ["Se", 0.161, 0.4733, 0.0015], ["Se", 0.1627, 0.4728, 0.1458], ["Mo", 0.4941, 0.3076, 0.074], ["Se", 0.1602, 0.973, 0.0019], ["Se", 0.1605, 0.974, 0.1478], ["Mo", 0.6599, 0.6408, 0.0749], ["Se", 0.3274, 0.3064, 0.001], ["Se", 0.3279, 0.3078, 0.1469], ["Mo", 0.8269, 0.9746, 0.0756], ["Se", 0.4955, 0.6424, 0.0011], ["Se", 0.4935, 0.6404, 0.1475], ["Mo", 0.6603, 0.1402, 0.0745], ["Se", 0.3278, 0.8078, 0.0019], ["Se", 0.3259, 0.8057, 0.1472], ["Mo", 0.8266, 0.4732, 0.0741], ["Se", 0.4937, 0.1399, 0.0015], ["Se", 0.4939, 0.1415, 0.147], ["Mo", 0.9936, 0.8071, 0.075], ["Se", 0.6608, 0.4751, 0.0013], ["Se", 0.6602, 0.4735, 0.1473], ["Mo", 0.9942, 0.3064, 0.074], ["Se", 0.6608, 0.9738, 0.0018], ["Se", 0.6597, 0.9747, 0.1481], ["O", 0.7747, 0.6969, 0.5702], ["O", 0.6623, 0.1741, 0.4945], ["O", 0.3704, 0.0117, 0.7676], ["Ti", 0.4781, 0.2245, 0.5882], ["O", 0.2803, 0.0628, 0.6103], ["Ti", 0.767, 0.0818, 0.7367], ["O", 0.0603, 0.5245, 0.6863], ["O", 0.1989, 0.2506, 0.3462], ["O", 0.676, 0.2113, 0.2739], ["Ti", 0.3458, 0.0611, 0.6979], ["O", 0.6635, 0.0166, 0.3389], ["O", 0.6701, 0.3975, 0.7756], ["O", 0.8235, 0.5115, 0.2964], ["O", 0.0841, 0.1777, 0.7767], ["O", 0.572, 0.9727, 0.7295], ["O", 0.4848, 0.2415, 0.6788], ["Ti", 0.6072, 0.626, 0.399], ["O", 0.7938, 0.6589, 0.3808], ["Ti", 0.1032, 0.3276, 0.7454], ["Ti", 0.3295, 0.6608, 0.5411], ["Lu", 0.5007, 0.1005, 0.3478], ["Ti", 0.0097, 0.5761, 0.3066], ["Ti", 0.7587, 0.4816, 0.3724], ["O", 0.0018, 0.0881, 0.6532], ["Ti", 0.2157, 0.8805, 0.5906], ["O", 0.9576, 0.7632, 0.8922], ["O", 0.2174, 0.6988, 0.5851], ["Ti", 0.9437, 0.7352, 0.8134], ["O", 0.9209, 0.2547, 0.7227], ["O", 0.2261, 0.6478, 0.8762], ["Ti", 0.474, 0.0226, 0.509], ["Ti", 0.329, 0.62, 0.3881], ["O", 0.4153, 0.7736, 0.3423], ["O", 0.7615, 0.4521, 0.4644], ["O", 0.2579, 0.5092, 0.7622], ["Lu", 0.1703, 0.0498, 0.3628], ["O", 0.423, 0.1754, 0.5086], ["O", 0.1712, 0.6609, 0.3641], ["O", 0.9483, 0.0273, 0.3813], ["O", 0.9829, 0.415, 0.4884], ["O", 0.8341, 0.976, 0.7538], ["Ti", 0.2813, 0.2215, 0.507], ["O", 0.3565, 0.2986, 0.5833], ["O", 0.7415, 0.1739, 0.8033], ["Ti", 0.7923, 0.299, 0.4562], ["O", 0.1857, 0.0654, 0.4587], ["O", 0.4189, 0.5296, 0.3561], ["O", 0.4708, 0.739, 0.7853], ["O", 0.1139, 0.7472, 0.2733], ["O", 0.2625, 0.9149, 0.5122], ["O", 0.6556, 0.6214, 0.4768], ["Ti", 0.0662, 0.3228, 0.5292], ["O", 0.9239, 0.9146, 0.4908], ["Ti", 0.0772, 0.8801, 0.482], ["O", 0.3666, 0.6799, 0.665], ["O", 0.4223, 0.9612, 0.2702], ["O", 0.9371, 0.4957, 0.384], ["O", 0.611, 0.7661, 0.6879], ["Ti", 0.2749, 0.8161, 0.3152], ["O", 0.5786, 0.4487, 0.3741], ["O", 0.2487, 0.7434, 0.7568], ["O", 0.1599, 0.4478, 0.3877], ["O", 0.4989, 0.9615, 0.8553], ["O", 0.026, 0.8529, 0.4006], ["O", 0.2628, 0.6526, 0.4644], ["O", 0.8661, 0.206, 0.4096], ["Ti", 0.0739, 0.5792, 0.4435], ["O", 0.3591, 0.3548, 0.4528], ["Ti", 0.5846, 0.8838, 0.4003], ["O", 0.2006, 0.0907, 0.7049], ["O", 0.5094, 0.689, 0.5587], ["O", 0.4996, 0.9776, 0.4272], ["Ti", 0.7282, 0.7175, 0.7159], ["O", 0.9905, 0.9025, 0.2916], ["Ti", 0.8987, 0.0448, 0.4628], ["Ti", 0.1998, 0.2001, 0.6354], ["O", 0.226, 0.4728, 0.5444], ["Ti", 0.2126, 0.6979, 0.6759], ["O", 0.0843, 0.7607, 0.6574], ["Ti", 0.6777, 0.7722, 0.5306], ["Ti", 0.0606, 0.2727, 0.3771], ["O", 0.8803, 0.1408, 0.5249], ["O", 0.7772, 0.3698, 0.6787], ["Ti", 0.8738, 0.0937, 0.605], ["Ti", 0.7885, 0.1909, 0.3326], ["O", 0.0354, 0.6935, 0.4747], ["Ti", 0.6247, 0.4198, 0.7071], ["O", 0.1242, 0.194, 0.5579], ["Ti", 0.9217, 0.4344, 0.6325], ["O", 0.3903, 0.2021, 0.3509], ["O", 0.5251, 0.0938, 0.5879], ["O", 0.8907, 0.5507, 0.5836], ["O", 0.0378, 0.4028, 0.8103], ["O", 0.7792, 0.7029, 0.7909], ["O", 0.7424, 0.0815, 0.6525], ["Ti", 0.4359, 0.8858, 0.7821], ["Lu", 0.8515, 0.3829, 0.7706], ["O", 0.898, 0.839, 0.6798], ["O", 0.7423, 0.9149, 0.583], ["Lu", 0.5498, 0.8902, 0.6332], ["Ti", 0.0159, 0.0142, 0.7355], ["Ti", 0.1539, 0.5828, 0.8055], ["Ti", 0.9194, 0.7276, 0.6277], ["O", 0.2086, 0.3332, 0.6778], ["O", 0.4586, 0.8703, 0.5413], ["O", 0.9871, 0.5991, 0.7999], ["O", 0.5423, 0.531, 0.7245], ["O", 0.7689, 0.5929, 0.6778], ["O", 0.0438, 0.8492, 0.566], ["O", 0.0483, 0.4755, 0.2607], ["O", 0.3384, 0.9005, 0.6592], ["Ti", 0.3822, 0.3518, 0.3746], ["Ti", 0.8826, 0.8467, 0.3594], ["O", 0.9548, 0.2415, 0.3048], ["Ti", 0.7416, 0.5322, 0.5325], ["O", 0.9625, 0.3093, 0.6004], ["O", 0.6917, 0.7952, 0.3599], ["O", 0.0442, 0.9012, 0.7821], ["O", 0.6983, 0.2776, 0.3802], ["O", 0.2826, 0.9437, 0.3594], ["O", 0.0769, 0.2306, 0.4569], ["O", 0.4941, 0.7022, 0.4327], ["O", 0.7071, 0.9191, 0.4619], ["Ti", 0.436, 0.621, 0.7278], ["O", 0.6217, 0.4003, 0.5758], ["H", 0.7025, 0.3044, 0.2658], ["H", 0.4902, 0.9521, 0.249], ["H", 0.0177, 0.3797, 0.2714], ["H", 0.02, 0.842, 0.2754], ["H", 0.4553, 0.0101, 0.8687], ["H", 0.6603, 0.1202, 0.8265], ["H", 0.2124, 0.5923, 0.9105], ["H", 0.9501, 0.8374, 0.9078]]}, "structure_after_r2scan": {"lattice_angstrom": [[11.46, 0.0, 0.0], [-5.73, 9.924, 0.0], [0.0, 0.0, 22.693]], "sites_fractional": [["Mo", 0.1623, 0.6207, 0.077], ["Se", 0.8293, 0.2878, 0.0034], ["Se", 0.8312, 0.2889, 0.1497], ["Mo", 0.3293, 0.9551, 0.0777], ["Se", 0.9964, 0.622, 0.0038], ["Se", 0.9949, 0.6199, 0.1497], ["Mo", 0.1627, 0.1214, 0.0775], ["Se", 0.8284, 0.7899, 0.0066], ["Se", 0.8291, 0.7875, 0.1515], ["Mo", 0.3309, 0.4551, 0.0763], ["Se", 0.9952, 0.1197, 0.0043], ["Se", 0.9975, 0.1235, 0.1513], ["Mo", 0.4967, 0.7883, 0.078], ["Se", 0.1634, 0.4548, 0.0034], ["Se", 0.1649, 0.4541, 0.149], ["Mo", 0.4962, 0.2885, 0.0764], ["Se", 0.1626, 0.9545, 0.0043], ["Se", 0.1634, 0.9555, 0.1511], ["Mo", 0.662, 0.6208, 0.0778], ["Se", 0.3287, 0.287, 0.0034], ["Se", 0.3304, 0.2889, 0.1501], ["Mo", 0.8293, 0.9563, 0.079], ["Se", 0.4976, 0.6232, 0.0039], ["Se", 0.4954, 0.6204, 0.1509], ["Mo", 0.663, 0.1219, 0.0772], ["Se", 0.3309, 0.7894, 0.0048], ["Se", 0.3276, 0.7863, 0.1505], ["Mo", 0.8293, 0.4546, 0.0766], ["Se", 0.4959, 0.1208, 0.0037], ["Se", 0.4963, 0.1233, 0.1497], ["Mo", 0.9965, 0.7882, 0.0778], ["Se", 0.6631, 0.456, 0.0035], ["Se", 0.6624, 0.4535, 0.1504], ["Mo", 0.9967, 0.2878, 0.0766], ["Se", 0.6632, 0.9548, 0.0047], ["Se", 0.6619, 0.9562, 0.1519], ["O", 0.7732, 0.7025, 0.5693], ["O", 0.6648, 0.18, 0.495], ["O", 0.3689, 0.0137, 0.7662], ["Ti", 0.4819, 0.2314, 0.5876], ["O", 0.2816, 0.0674, 0.6092], ["Ti", 0.7669, 0.0899, 0.7353], ["O", 0.0563, 0.5299, 0.6857], ["O", 0.1968, 0.2574, 0.3464], ["O", 0.6688, 0.2132, 0.2739], ["Ti", 0.3448, 0.0649, 0.697], ["O", 0.6604, 0.0206, 0.3384], ["O", 0.6745, 0.4071, 0.7732], ["O", 0.8217, 0.5101, 0.2946], ["O", 0.089, 0.1861, 0.7762], ["O", 0.5716, 0.9753, 0.7292], ["O", 0.4855, 0.2452, 0.6777], ["Ti", 0.6055, 0.6315, 0.3977], ["O", 0.7921, 0.6639, 0.3767], ["Ti", 0.1051, 0.334, 0.744], ["Ti", 0.3296, 0.6669, 0.541], ["Lu", 0.499, 0.1061, 0.3465], ["Ti", 0.009, 0.5814, 0.3058], ["Ti", 0.7566, 0.4855, 0.37], ["O", 0.0029, 0.0937, 0.6508], ["Ti", 0.2148, 0.8844, 0.5893], ["O", 0.9572, 0.7605, 0.8915], ["O", 0.2151, 0.7039, 0.5848], ["Ti", 0.945, 0.7413, 0.8127], ["O", 0.9236, 0.2608, 0.7206], ["O", 0.2266, 0.6488, 0.8762], ["Ti", 0.4739, 0.0283, 0.5085], ["Ti", 0.3277, 0.6252, 0.3889], ["O", 0.4156, 0.7808, 0.3442], ["O", 0.7597, 0.4583, 0.4629], ["O", 0.257, 0.5151, 0.7605], ["Lu", 0.1672, 0.0556, 0.3607], ["O", 0.4243, 0.179, 0.5081], ["O", 0.1702, 0.6661, 0.3639], ["O", 0.9466, 0.0335, 0.3806], ["O", 0.9805, 0.4193, 0.4874], ["O", 0.8354, 0.9856, 0.753], ["Ti", 0.2823, 0.225, 0.5062], ["O", 0.3594, 0.3035, 0.5831], ["O", 0.7408, 0.1865, 0.7998], ["Ti", 0.7907, 0.3052, 0.4549], ["O", 0.1841, 0.0714, 0.4576], ["O", 0.4188, 0.5363, 0.3563], ["O", 0.4703, 0.7419, 0.7842], ["O", 0.1112, 0.7538, 0.2743], ["O", 0.2607, 0.9193, 0.5106], ["O", 0.6573, 0.6294, 0.475], ["Ti", 0.0655, 0.3275, 0.5282], ["O", 0.9215, 0.9185, 0.4896], ["Ti", 0.0767, 0.885, 0.4808], ["O", 0.3665, 0.6867, 0.6636], ["O", 0.4213, 0.9638, 0.2707], ["O", 0.9354, 0.5011, 0.3831], ["O", 0.6113, 0.7709, 0.6872], ["Ti", 0.2728, 0.8219, 0.3154], ["O", 0.5773, 0.4541, 0.3734], ["O", 0.2497, 0.7486, 0.7561], ["O", 0.158, 0.4545, 0.3888], ["O", 0.5064, 0.9688, 0.8539], ["O", 0.0238, 0.8586, 0.3999], ["O", 0.2616, 0.6591, 0.4642], ["O", 0.8624, 0.211, 0.4086], ["Ti", 0.0724, 0.5837, 0.4426], ["O", 0.3571, 0.3581, 0.4519], ["Ti", 0.5816, 0.8885, 0.3996], ["O", 0.2004, 0.0962, 0.7036], ["O", 0.5079, 0.6929, 0.5581], ["O", 0.5, 0.9857, 0.427], ["Ti", 0.7277, 0.7202, 0.7156], ["O", 0.9945, 0.9137, 0.2912], ["Ti", 0.8961, 0.0486, 0.4617], ["Ti", 0.2014, 0.2055, 0.6341], ["O", 0.2238, 0.479, 0.5437], ["Ti", 0.2122, 0.7039, 0.6754], ["O", 0.0839, 0.7674, 0.6567], ["Ti", 0.676, 0.7772, 0.5292], ["Ti", 0.0578, 0.279, 0.3764], ["O", 0.8822, 0.1446, 0.5255], ["O", 0.7771, 0.375, 0.6755], ["Ti", 0.8713, 0.0969, 0.6049], ["Ti", 0.7854, 0.1947, 0.3315], ["O", 0.0318, 0.6972, 0.474], ["Ti", 0.6258, 0.4251, 0.7049], ["O", 0.129, 0.2021, 0.5556], ["Ti", 0.9224, 0.4415, 0.6298], ["O", 0.3876, 0.2072, 0.3492], ["O", 0.5259, 0.0976, 0.5875], ["O", 0.8924, 0.5589, 0.5815], ["O", 0.0375, 0.4088, 0.8086], ["O", 0.7803, 0.709, 0.7906], ["O", 0.7402, 0.0886, 0.6519], ["Ti", 0.4369, 0.891, 0.7822], ["Lu", 0.8569, 0.3942, 0.7666], ["O", 0.8971, 0.8453, 0.679], ["O", 0.7393, 0.9193, 0.5827], ["Lu", 0.5489, 0.8961, 0.6325], ["Ti", 0.0163, 0.0213, 0.7355], ["Ti", 0.155, 0.5878, 0.8051], ["Ti", 0.9198, 0.7365, 0.6266], ["O", 0.2093, 0.3392, 0.6762], ["O", 0.4551, 0.8737, 0.5409], ["O", 0.9896, 0.6079, 0.7969], ["O", 0.5436, 0.5362, 0.723], ["O", 0.7708, 0.599, 0.6765], ["O", 0.0431, 0.8553, 0.5649], ["O", 0.0558, 0.4843, 0.2619], ["O", 0.3369, 0.9042, 0.6585], ["Ti", 0.3807, 0.3566, 0.3734], ["Ti", 0.881, 0.8521, 0.358], ["O", 0.9528, 0.2479, 0.3045], ["Ti", 0.7442, 0.5401, 0.531], ["O", 0.9641, 0.3158, 0.5995], ["O", 0.6905, 0.8026, 0.3602], ["O", 0.0445, 0.9091, 0.7816], ["O", 0.6952, 0.2824, 0.3796], ["O", 0.2805, 0.9495, 0.3594], ["O", 0.0707, 0.2345, 0.4557], ["O", 0.4928, 0.7068, 0.4334], ["O", 0.7042, 0.9232, 0.4626], ["Ti", 0.4376, 0.6274, 0.7259], ["O", 0.6245, 0.4062, 0.5748], ["H", 0.6967, 0.3057, 0.2636], ["H", 0.4903, 0.9539, 0.2508], ["H", 0.022, 0.3872, 0.2711], ["H", 0.0229, 0.8527, 0.2743], ["H", 0.4584, 0.998, 0.8793], ["H", 0.6603, 0.1346, 0.8237], ["H", 0.2142, 0.5933, 0.9105], ["H", 0.9114, 0.8008, 0.9117]]}, "definitions": "The barrier for holes is the channel's valence edge less the insulator's, and that for electrons is the insulator's conduction edge less the channel's. By our own rule, the glass's valence edge passes over one filled level for every 20 anions, which in oxides usually puts it 0.2 to 0.7 eV under the highest, and with nitrogen can put it further. Its conduction edge passes over up to as many empty levels that are spread over fewer than ten atoms.", "run_times": ["r²SCAN and HSE06 on the channel in our DFT code, 2 runs (3 to 12 atoms): 10 to 58 s each on 16 vCPUs (AMD EPYC).", "melt, quench and vibrations of the glass with PET-MAD, 6 runs (106 atoms): 2,123 to 3,692 s each on 4 vCPUs (AMD EPYC).", "r²SCAN relaxation of the glass in our DFT code, 6 runs (106 atoms): 221 to 497 s each on 16 vCPUs (AMD EPYC).", "levels of the glass in our DFT code, once with HSE06 and twice with dielectric-dependent PBE0, 6 runs (106 atoms): 310 to 651 s each on 16 vCPUs (AMD EPYC, Intel Xeon).", "melt and quench of the film with PET-MAD, 16 runs (133 atoms): 1,618 to 2,297 s each on 4 vCPUs (AMD EPYC).", "relaxation of the sheet on the film with PET-MAD and D3, 16 runs (169 atoms): 446 to 857 s each on 4 vCPUs (AMD EPYC).", "r²SCAN+rVV10 relaxation of the stack in our DFT code, 15 runs (169 atoms): 89 to 250 s each on 16 vCPUs (AMD EPYC).", "r²SCAN+rVV10 relaxation of the stack in our DFT code, with no result as it stopped with an error, 2 runs: 233 to 266 s each on 16 vCPUs (AMD EPYC, Intel Xeon)."]}